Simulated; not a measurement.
{"formula": "Ag2Au", "space_group": "I4/mmm", "property": "optical response and colour of a metal", "method": {"name": "r²SCAN", "program": "dft", "known_error": "In our tests on 21 metals, its reflectance near 633 nm missed the measured one by 4 percentage points in the median, but by 19 to 28 in copper, TiN and AuAl₂, and in an earlier test by 38 in VN."}, "notes": ["The spectrum is that of independent particles, without local fields or spin–orbit coupling. The free electrons' damping isn't calculated, but taken as 0.1 eV. The transitions between bands are smeared by 0.1 eV, and their lifetimes, which would smooth peaks and dips, are left out.", "A reflectance is a flat surface's at normal incidence, and the colour is that of its mirror reflection in daylight. They and ε are means over polarisations. The film is free-standing and has that mean ε, and the sunlight is AM1.5G. The sphere is far smaller than the wavelength, and a value for a range is a mean over photon energy. The dip is the lowest clear local minimum from 390 to 750 nm, and its place is only rough.", "r²SCAN puts the filled d bands of Ag and Au too high, so any transitions from them begin too low, in a true metal by some tenths of an eV.", "The lowest plasmon is taken as the first energy at which ε₁ rises through zero with an ε₂ under 2, or under 5 if that zero is sharp."], "structure": {"cell": {"a": 2.894, "c": 12.417}, "sites": [["Ag", "4e", 0, 0, 0.3327], ["Au", "2a", 0, 0, 0]], "relaxed_in": "r²SCAN", "starting_structure": "a calculated one from the Alexandria database"}, "values": {"unscreened_plasma_energy_of_free_electrons_eV": 8.77, "least_unscreened_plasma_energy_over_polarisations_eV": 8.07, "polarisation_of_plasmon_and_onset": "across c", "lowest_plasmon_eV": null, "interband_onset_eV": null, "reflectance_percent": {"450 nm": 57, "550 nm": 93, "633 nm": 95, "650 nm": 95}, "permittivity_at_633_nm": {"ε1": -16, "ε2": 2.0}, "dip_in_reflectance": {"wavelength_nm": 410, "reflectance_percent": 28}, "interband_ε2": {"0.5 eV": 18, "0.75 eV": 22, "1 eV": 9.3, "1.25 eV": 4.0, "1.5 eV": 2.1, "2 eV": 0.88, "3 eV": 3.6, "5 eV": 4.2}, "plasmonic_quality_−ε1/ε2_at_633_nm": 8.3, "colour_CIELAB": {"L*": 97, "a*": -9, "b*": 26, "C*": 27}, "sunlight_absorbed_by_an_opaque_piece_percent": 13, "daylight_through_a_10_nm_film_percent": 62, "width_of_hyperbolic_range_eV": 0.0, "absorption_of_a_small_sphere_in_water_um2_per_um3": {"400 to 700 nm": 44, "700 to 1350 nm": 0.66}, "mean_interband_ε2_from_800_to_2500_nm": 12}, "ground_state": {"method": "r²SCAN", "program": "dft", "energy_above_hull_meV_per_atom": 12, "magnetic_order": "none"}, "notes_on_the_results": {"notes": ["The free electrons' plasma energy is 8.77 eV (9.1 across c and 8.1 along c). The plasmon is given for light polarised across c, where the crystal conducts best. That polarisation's ε₁ first rises through zero at 3.15 eV, but with an ε₂ of 5.0 that is too damped to count as a plasmon. With such a loss a zero counts only if its width is under a fifth of its energy, and this one's width is more than that energy. That polarisation has no plasmon up to 24 eV.", "Up to 8 eV, the mean ε₂ of the transitions between bands has local peaks of 27 at 0.6 eV and 6.9 at 3.6 eV. For light polarised across c, the ε₂ of the transitions between bands is already over 1 at 0.3 eV, the lowest energy that is looked at, so no onset is given. But it falls under 1 higher up. Counting only energies below 5 eV, it stays there longest from 1.39 eV, and that stretch ends at 2.61 eV.", "At 633 nm, depending on the polarisation, it reflects 96% across c and 92% along c, a contrast of 3 points by the unrounded values.", "Between 0.5 and 5 eV, a small sphere of it in water absorbs with its most prominent peak at 2.68 eV, where its cross-section for each volume is 182 μm² per μm³ and ε is −3.9 + 1.4i for the polarisation that absorbs most. The sphere's plasmon needs ε₁ near −3.5 and a small ε₂.", "From 2.98 eV to 3.14 eV, ε₁ is negative for one polarisation and positive for another, and that is the widest of several such stretches. But to count as hyperbolic it has to be larger in size than ε₂ in both, and no such range is 0.05 eV wide. Within that stretch it comes nearest at 3.01 eV, where ε is −0.36 + 4.2i across c and 0.30 + 3.5i along c.", "The remaining notes are on the crystal's structure and ground state.", "Another structure of this formula, one from Alexandria in space group Immm, lies 11 meV per atom below the crystal."]}, "run_times": {"this_property": ["r²SCAN single point with independent-particle optics (3 atoms, 1,125 k-points, 47 bands, k·p interpolation between the k-points): 66 s on 4 vCPUs (Intel Xeon)."]}}